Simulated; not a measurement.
{"formula": "CeSbTe", "space_group": "Pnma", "property": "band gap", "method": {"name": "HSE06, without phonons or spin–orbit coupling", "program": "dft", "known_error": "In our tests HSE06 left no gap in two magnets that are measured to have one of about 1 eV or more."}, "notes": ["The calculation keeps the crystal's symmetry, so it could miss a gap that needs orbitals or charges to order, or atoms to pair.", "The remaining notes are on the crystal's structure and ground state.", "r²SCAN leaves the 4f electron of trivalent Ce at the Fermi level, which can make an insulator a metal. A partly filled 4f shell has several states in r²SCAN, and a calculation can end in one that is up to 0.1 eV per atom above the lowest.", "r²SCAN+rVV10 can give a metal moments that are too large, or that the real one lacks, and can choose the wrong order."], "caution": "The crystal's structure or ground state is in some doubt; see the notes after the results.", "values": {"band_gap_eV": 0.0}, "structure": {"cell": {"a": 18.861, "b": 4.367, "c": 4.367}, "sites": [["Ce", "4c", 0.1382, 0.25, 0.246], ["Sb", "4c", 0, 0.25, 0.7423], ["Te", "4c", 0.3142, 0.25, 0.2471]], "relaxed_in": "r²SCAN+rVV10", "starting_structure": "a measured one from the Crystallography Open Database"}, "ground_state": {"method": "r²SCAN+rVV10", "program": "dft", "energy_above_hull_meV_per_atom": 0, "band_gap_eV": 0.0, "band_gap_with_spin_orbit_eV": 0.0, "magnetic_order": "ferromagnetic", "kind_of_order_is_decided_in_this_method": false}, "notes_on_the_results": {"notes": ["Neither spin has a gap at the Fermi level in HSE06.", "The remaining notes are on the crystal's structure and ground state.", "The magnetic order is undecided, since the lowest states are too close to rank with confidence.", "A distortion to a lower symmetry shifts atoms by up to 0.03 Å, which is averaged out in the structure that is given."]}, "run_times": {"this_property": ["HSE06 single point with band energies (12 atoms, 36 k-points, bands at 8 k-points, spin-polarised): 33 min on 16 vCPUs (AMD EPYC).", "HSE06 single point with band energies (12 atoms, 36 k-points, bands at 8 k-points, spin-polarised): 25 min on 32 vCPUs (AMD EPYC).", "PBEsol+U single point, 2 runs (12 atoms, 15 k-points, spin-polarised): 31 s to 3.6 min each on 4 vCPUs (AMD EPYC).", "PBEsol+U search for the lowest filling of the orbitals (12 atoms, 15 k-points, spin-polarised, light settings): 86 s on 4 vCPUs (AMD EPYC).", "Together these used 23 vCPU-hours."]}}